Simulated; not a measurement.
{"formula": "Sr2FeOsO6", "space_group": "Fm-3m", "property": "lattice thermal conductivity", "of": {"temperature_K": 300}, "method": {"name": "harmonic phonons by finite displacements in r²SCAN+U", "program": "Our DFT code for the forces and phonopy 4.13 for the interpolation, with our own scripts for the force constants and sums", "known_error": "In our tests of r²SCAN, 11 of 136 crystals with a measured structure had an imaginary mode, and in 7 crystals whose lowest mode was at 20i to 73i cm⁻¹, VASP's lay within 9 cm⁻¹ of it."}, "notes": ["Its magnetic state has less symmetry than its space group, as has any distortion that comes with it, which can split modes, and where it makes two kinds of one named point, the softer is listed.", "The values leave out spin–orbit coupling.", "The remaining notes are on the crystal's structure and ground state.", "A real form can lie above another if it is made at high pressure or temperature. DFT can also misrank two forms, as r²SCAN puts rutile above anatase, and hcp Co above bcc.", "The magnetic orders were compared without spin–orbit coupling, which is strong on Os, and can change which is lowest.", "r²SCAN+U can choose the wrong magnetic order, or give one to a crystal that really has none."], "caution": "Some of these results are doubtful; see the notes after them.", "values": {"conductivity_W_per_m_K": null}, "structure": {"cell": {"a": 7.88}, "sites": [["Sr", "8c", 0.25, 0.25, 0.25], ["Fe", "4a", 0, 0, 0], ["Os", "4b", 0.5, 0.5, 0.5], ["O", "24e", 0.2531, 0, 0]], "relaxed_in": "r²SCAN+U (U = 2.5 eV on Fe)", "starting_structure": "a calculated one from the Materials Project"}, "ground_state": {"method": "r²SCAN+U", "program": "our DFT code", "energy_above_hull_meV_per_atom": 8, "magnetic_order": "antiferromagnetic"}, "notes_on_the_results": {"notes": ["No conductivity was calculated, since the Boltzmann equation needs every phonon to be real.", "There are imaginary modes at 3 of the 4 wavevectors that were calculated. The lowest calculated mode is 128i cm⁻¹ at Γ. It has 100% of its kinetic energy on O. O moves furthest. So the crystal would distort at 0 K, unless zero-point motion prevents it. Heat can make such a structure stable, which harmonic phonons can't show.", "The remaining notes are on the crystal's structure and ground state.", "The crystal lies 8 meV per atom above another structure of this formula, one from our own calculations in space group I4/m.", "In its magnetic order, a distortion strains the crystal by up to 0.8%, which is averaged out in the structure that is given.", "The crystal has moments on Os, which has no U, and in our tests on such compounds the gap in r²SCAN+U was typically a third of HSE06's."]}, "run_times": {"this_property": ["Our DFT code, r²SCAN+U single point, 30 runs (spin-polarised): from 15 s (20 atoms, 256 k-points) to 1.9 min (40 atoms, 128 k-points) on 16 vCPUs, summing to 31 min.", "Our DFT code, PBEsol+U single point, 3 runs (20 atoms, spin-polarised): from 11 s (36 k-points) to 29 s (256 k-points) on 4 vCPUs (AMD EPYC), summing to 59 s.", "Our DFT code, PBEsol+U relaxation (20 atoms, 72 k-points, spin-polarised, 5 steps): 10 s on 16 vCPUs (AMD EPYC).", "Our DFT code, PBEsol+U single point with band energies, 2 runs (20 atoms, 150 k-points, spin-polarised): 11 s (bands at 23 k-points) and 21 s (bands at 80 k-points) on 16 vCPUs (AMD EPYC).", "Our DFT code, PBEsol+U DFPT permittivity and Born charges with their ground state (20 atoms, 96 k-points, further k-points of its own for the field's response, spin-polarised): 55 s on 16 vCPUs (AMD EPYC).", "phonopy, phonon spectrum and thermal properties from given force constants (10 atoms): 3 s on 4 vCPUs (Intel Xeon).", "phonopy, phonon density of states from given force constants (10 atoms): 2 s on 4 vCPUs (Intel Xeon).", "Together these used 8.7 vCPU-hours."]}}